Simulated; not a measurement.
{"formula": "Pd4CuZn5", "space_group": "P4/mmm", "property": "plasma frequency and Fermi velocity", "method": {"name": "r²SCAN", "program": "The DFT code and BoltzTraP2 26.3.1", "known_error": "In our tests on 28 metals, its plasma frequencies missed the measured ones by 13% in the median and were mostly too high, most of all in the magnets Fe and FeSn, at 1.7 and 2.6 times the measured."}, "notes": ["BoltzTraP2 interpolated the bands from 366 irreducible k-points. The sums over the Fermi surface are at 300 K, without spin–orbit coupling. The plasma frequency is Drude's, unscreened. All electrons are taken to have one mean free path λ, which isn't calculated. Correlations that make electrons heavier are left out."], "structure": {"cell": {"a": 2.91, "c": 16.104}, "sites": [["Pd", "2g", 0, 0, 0.1935], ["Pd", "2g", 0, 0, 0.3974], ["Cu", "1a", 0, 0, 0], ["Zn", "1d", 0.5, 0.5, 0.5], ["Zn", "2h", 0.5, 0.5, 0.0913], ["Zn", "2h", 0.5, 0.5, 0.2949]], "relaxed_in": "r²SCAN", "starting_structure": "a calculated one from the Alexandria database"}, "values": {"plasma_frequency_eV": 6.79, "rms_fermi_velocity_1e5_m_per_s": 10.1, "resistivity_times_mean_free_path_1e-16_ohm_m2": 11.3, "lowest_plasma_frequency_eV": 6.36, "highest_plasma_frequency_eV": 7.58, "resistivity_times_mean_free_path_along_best_axis_1e-16_ohm_m2": 9.82, "resistivity_times_mean_free_path_along_worst_axis_1e-16_ohm_m2": 12.3}, "ground_state": {"method": "r²SCAN", "program": "dft", "energy_above_hull_meV_per_atom": 10, "magnetic_order": "none"}, "notes_on_the_results": {"notes": ["The plasma frequency is 6.36 eV in the ab plane and 7.58 along c, with a root mean square of 6.79. On their own k-mesh, these sums have 0.24 states per eV and atom at the Fermi level.", "The resistivity times λ is 12.3 × 10⁻¹⁶ Ω m² in the ab plane and 9.82 along c, with a harmonic mean of 11.3."]}, "run_times": {"this_property": ["r²SCAN single point with band energies (10 atoms, 392 k-points, bands at 63 k-points): 20 s on 4 vCPUs (AMD EPYC).", "r²SCAN single point with band energies, 4 runs (10 atoms, 392 k-points): from 10 s (bands at 156 k-points) to 21 s (bands at 366 k-points) on 16 vCPUs (AMD EPYC), summing to 68 s.", "BoltzTraP2, band interpolation and Boltzmann transport, 3 runs (10 atoms, 9 bands): from 25 s (63 irreducible k-points) to 33 s (366 irreducible k-points) on 4 vCPUs (Intel Xeon), summing to 86 s.", "Together these used 25 vCPU-minutes."]}}